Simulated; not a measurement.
{"formula": "CaZrO3", "space_group": "Pnma", "property": "Bader charges", "method": {"name": "r²SCAN, with Bader's analysis of the density", "program": "our DFT code", "known_error": "In our tests on over 100 crystals, our DFT code's and VASP's mean charges of an element differed by 0.01 e in the median, and by about 0.3 e at most, in perchlorates, where our DFT code's match a calculation with all the electrons."}, "notes": ["A Bader charge is not an oxidation state: in a salt it's usually smaller, and in an alloy it also counts how the atoms share the space.", "Our own script averages the atoms' charges, and gives any maximum of the density on a bond between two like atoms of a non-metal or metalloid to those atoms.", "The remaining notes are on the crystal's structure and ground state.", "The gap in r²SCAN is typically 20 to 30% too narrow, by our tests."], "caution": "The crystal's structure or ground state is in some doubt; see the notes after the results.", "values": {"mean_charges_e": {"Ca": 1.6, "Zr": 2.65, "O": -1.42}, "mean_basin_volumes_Å3": {"Ca": 11.8, "Zr": 9.9, "O": 14.2}}, "structure": {"cell": {"a": 5.77, "b": 8.013, "c": 5.579}, "sites": [["Ca", "4c", 0.0516, 0.25, 0.4861], ["Zr", "4a", 0, 0, 0], ["O", "4c", 0.4583, 0.25, 0.6079], ["O", "8d", 0.2002, 0.5573, 0.6976]], "relaxed_in": "r²SCAN", "starting_structure": "a measured one from the Crystallography Open Database"}, "ground_state": {"method": "r²SCAN", "program": "our DFT code", "energy_above_hull_meV_per_atom": 0, "magnetic_order": "none"}, "notes_on_the_results": {"notes": ["The remaining notes are on the crystal's structure and ground state.", "Learned potentials relaxed some other structures of this formula and put them higher, and DFT didn't calculate them, so one may still be lower."]}, "run_times": {"this_property": ["Our DFT code, r²SCAN single point with Bader charges (20 atoms, 150 k-points): 22 s on 4 vCPUs (AMD EPYC)."]}}